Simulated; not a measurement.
{"formula": "NbW3Mo2", "space_group": "Imma", "property": "electric field gradients and quadrupole couplings", "method": {"name": "r²SCAN", "program": "dft", "known_error": "In our tests on 74 crystals, 83 quadrupole couplings of various elements lay typically 10% from the measured ones, and within 25% four times in five, though small ones can be far off."}, "notes": ["Spin–orbit coupling is left out, which can move the gradients at and beside W. In our tests it moved some heavy elements' by next to nothing, and Bi's in Bi₂Se₃ by over half."], "caution": "Some of these results are doubtful; see the notes after them.", "values": {"sites": null}, "structure": {"cell": {"a": 4.487, "b": 9.555, "c": 9.017}, "sites": [["Nb", "4e", 0, 0.25, 0.1246], ["W", "4e", 0, 0.25, 0.6256], ["W", "8h", 0, 0.0827, 0.8729], ["Mo", "8h", 0, 0.0807, 0.377]], "relaxed_in": "r²SCAN", "starting_structure": "a calculated one from the Alexandria database"}, "ground_state": {"method": "r²SCAN", "program": "dft", "energy_above_hull_meV_per_atom": 9, "magnetic_order": "none"}, "notes_on_the_results": {"notes": ["The gradients are for atoms at rest. Vzz is the tensor's principal value of largest size, in 10²¹ V/m², and η its asymmetry. C_Q is the size of eQVzz/h, for ⁹³Nb, which has spin 9/2 and Q = −320 mb (Stone, IAEA, INDC(NDS)-0833, 2021). A site's number counts its element's sites in the structure's order. None is given as a value, since a gradient at Nb didn't settle.", "The gradient at Nb didn't settle, since its Vzz of about −1.22 changes by 0.37 on a coarser mesh of k-points.", "Vzz at other sites: W1 −1.59, W2 −2.98 (with η = 0.86, so of unsure sign), Mo −1.25. Vzz at W1 and Mo is unsure, since it changes much with the k-points.", "At another element's site that isn't called unsure, a coarser mesh of k-points may change the gradient by up to a quarter, or by 0.04 × 10²¹ V/m² where it is small."]}, "run_times": {"this_property": ["r²SCAN single point with electric field gradients, 2 runs (12 atoms): 10 s (540 k-points) and 12 s (1,029 k-points) on 16 vCPUs (AMD EPYC)."]}}